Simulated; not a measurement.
{"material": "monolayer WSi₂N₄ on VTe₂", "family": "contacts to monolayer semiconductors", "design": {"channel": "WSi2N4", "contact": "VTe2", "face": null}, "system": "monolayer WSi₂N₄ on VTe₂", "channel": "WSi₂N₄", "contact": "VTe₂", "contact_structure": "1T", "contact_face": "(0001)", "method": "One unstrained sheet on a slab of the contact, relaxed in r²SCAN+rVV10 by our DFT code, with 0.1 eV of Gaussian smearing, from a structure that the learned potential PET-MAD had chosen and relaxed. The free sheet's HSE06 band edges, with spin–orbit shifts from r²SCAN in VASP, are placed by the electrostatic potential at the sheet's innermost atoms. The values are the cells' weighted mean.", "check_against_measurements": {"summary": "Against published spectra of 18 monolayers on clean conductors (such as those of Bruix et al.), hole barriers were 0.20 eV off (root mean square, and 0.64 at worst), and the change from one channel to another 0.13 eV off, while three monolayer transistors' electron barriers (Xing et al. and Liu et al.) were 0.16 to 0.63 eV under the calculated ones. The change from one contact to another is much less sure: in those spectra it was 0.23 eV off, no better than predicting no change (0.20), and in devices, mostly of thicker flakes that were calculated as one sheet, it was 0.34 eV off against 0.42, a gain that rests on one laboratory's series, with only 5 of 14 large calculated changes measured at half their size or more. One more measured contact gave no result, as its relaxation didn't settle. A later comparison, with one spectrum each of MoSSe, WSSe, PtTe₂, phosphorene, arsenene and PbI₂ (such as that of Sakano et al.), was worse: their hole barriers were 0.38 eV off (0.73 for phosphorene), and a change of channel 0.41 eV, against 0.73 for predicting none. Beyond those, only the dichalcogenides of Mo and W, PtSe₂, InSe and GaSe were compared. The other properties, the metallic compounds and most of the other contacts weren't.", "properties": {"electron barrier": {"bar": "missed, with an error of 0.23 eV in a change of contact in spectra, against 0.20 for predicting no change, though it met the bar in devices and, over all the spectra, for a change of channel", "least_change_taken_as_resolved": "0.45 eV"}, "hole barrier": {"bar": "missed, with an error of 0.23 eV in a change of contact in spectra, against 0.20 for predicting no change, though it met the bar in devices and, over all the spectra, for a change of channel", "least_change_taken_as_resolved": "0.45 eV"}}, "failed": {"a barrier's change between two contacts, against spectra": "an error in a change of 0.23 eV, against a bar of 0.40 and 0.20 for predicting no change, though it beat that against devices"}}, "limits": "This is an ideal, clean and static contact to an undoped sheet, unlike a metal that is evaporated straight onto one. The free sheet's edges are moved rigidly, which leaves out the contact's screening of the gap and the mixing of their states. Barriers read from transistors can be far lower. Only pure Fe, Co and Ni have spin, and no charge density wave is looked for, though a contact's free top layer can relax into one. The sheet can shift one thin slab's work function by up to about 0.3 eV.", "definitions": "The electron barrier is the sheet's conduction edge less the Fermi level, and the hole barrier the Fermi level less its valence edge. The spacing is between the two facing planes of atoms. The work of separation parts the two without letting either relax.", "free_sheet": {"structure": "MoSi₂N₄ type (α₁)", "lattice_A": [2.892, 2.892], "ionisation_energy_eV": 5.548, "electron_affinity_eV": 2.854}, "values": {"electron_barrier_eV": 1.696, "hole_barrier_eV": 0.998, "work_function_of_slab_underside_eV": 4.698, "vacuum_level_change_on_adding_sheet_eV": -0.143, "rigid_work_of_separation_J_per_m2": 0.3, "spacing_between_outer_planes_A": 3.602}, "cells": [{"contact_thickness": "2 layers", "contact_strains": [-0.0315, -0.0315], "area_A2": 94.15, "weight": 1, "values": {"electron_barrier_eV": 1.696, "hole_barrier_eV": 0.998, "work_function_of_slab_underside_eV": 4.698, "vacuum_level_change_on_adding_sheet_eV": -0.143, "rigid_work_of_separation_J_per_m2": 0.3, "spacing_between_outer_planes_A": 3.602}, "largest_force_eV_per_A": 0.003, "structure_from_learned_potential": {"cell_A": [[-2.892, 10.018, 0.0], [-7.23, -7.513, 0.0], [0.0, 0.0, 35.399]], "symbols": ["W", "N", "Si", "N", "N", "Si", "N", "W", "N", "Si", "N", "N", "Si", "N", "W", "N", "Si", "N", "N", "Si", "N", "W", "N", "Si", "N", "N", "Si", "N", "W", "N", "Si", "N", "N", "Si", "N", "W", "N", "Si", "N", "N", "Si", "N", "W", "N", "Si", "N", "N", "Si", "N", "W", "N", "Si", "N", "N", "Si", "N", "W", "N", "Si", "N", "N", "Si", "N", "W", "N", "Si", "N", "N", "Si", "N", "W", "N", "Si", "N", "N", "Si", "N", "W", "N", "Si", "N", "N", "Si", "N", "W", "N", "Si", "N", "N", "Si", "N", "Te", "Te", "Te", "Te", "Te", "Te", "Te", "Te", "Te", "V", "V", "V", "V", "V", "V", "V", "V", "V", "Te", "Te", "Te", "Te", "Te", "Te", "Te", "Te", "Te", "Te", "Te", "Te", "Te", "Te", "Te", "Te", "Te", "Te", "V", "V", "V", "V", "V", "V", "V", "V", "V", "Te", "Te", "Te", "Te", "Te", "Te", "Te", "Te", "Te"], "positions_A": [[-15.763, -2.393, 24.893], [-15.765, -0.723, 26.164], [-15.765, -0.725, 27.889], [-14.319, -1.56, 28.396], [-15.763, -0.723, 23.627], [-15.76, -0.721, 21.902], [-14.314, -1.553, 21.393], [-17.21, 0.112, 24.894], [-17.211, 1.782, 26.164], [-17.212, 1.779, 27.89], [-15.765, 0.945, 28.399], [-17.21, 1.782, 23.628], [-17.207, 1.781, 21.904], [-15.76, 0.949, 21.405], [-18.656, 2.617, 24.894], [-18.657, 4.286, 26.163], [-18.657, 4.283, 27.889], [-17.211, 3.45, 28.397], [-18.657, 4.287, 23.624], [-18.655, 4.287, 21.899], [-17.211, 3.449, 21.398], [-14.317, 0.112, 24.894], [-14.319, 1.782, 26.164], [-14.319, 1.779, 27.89], [-12.873, 0.944, 28.397], [-14.317, 1.783, 23.628], [-14.316, 1.784, 21.905], [-12.871, 0.954, 21.397], [-15.764, 2.617, 24.895], [-15.765, 4.287, 26.162], [-15.765, 4.284, 27.888], [-14.319, 3.449, 28.397], [-15.765, 4.287, 23.623], [-15.765, 4.287, 21.896], [-14.319, 3.452, 21.397], [-17.21, 5.122, 24.893], [-17.21, 6.791, 26.161], [-17.211, 6.788, 27.887], [-15.765, 5.954, 28.395], [-17.21, 6.791, 23.62], [-17.209, 6.792, 21.892], [-15.764, 5.956, 21.387], [-12.871, 2.618, 24.894], [-12.873, 4.287, 26.162], [-12.874, 4.284, 27.888], [-11.427, 3.449, 28.396], [-12.871, 4.286, 23.621], [-12.87, 4.286, 21.894], [-11.423, 3.454, 21.39], [-14.318, 5.122, 24.89], [-14.319, 6.791, 26.159], [-14.32, 6.788, 27.885], [-12.874, 5.954, 28.395], [-14.318, 6.791, 23.616], [-14.316, 6.791, 21.887], [-12.868, 5.955, 21.386], [-15.763, 7.625, 24.889], [-15.764, 9.294, 26.161], [-15.765, 9.292, 27.887], [-14.319, 8.458, 28.394], [-15.763, 9.296, 23.62], [-15.76, 9.298, 21.893], [-14.315, 8.463, 21.385], [-9.98, 2.617, 24.894], [-9.981, 4.286, 26.163], [-9.982, 4.284, 27.888], [-8.535, 3.45, 28.396], [-9.979, 4.286, 23.623], [-9.977, 4.287, 21.898], [-8.532, 3.451, 21.39], [-11.426, 5.121, 24.892], [-11.428, 6.79, 26.162], [-11.428, 6.788, 27.887], [-9.982, 5.954, 28.397], [-11.425, 6.79, 23.621], [-11.421, 6.789, 21.893], [-9.972, 5.957, 21.394], [-12.872, 7.625, 24.889], [-12.874, 9.294, 26.161], [-12.874, 9.292, 27.887], [-11.428, 8.458, 28.396], [-12.871, 9.296, 23.619], [-12.868, 9.296, 21.891], [-11.42, 8.459, 21.393], [-14.317, 10.13, 24.891], [-14.319, 11.799, 26.163], [-14.32, 11.796, 27.888], [-12.873, 10.962, 28.396], [-14.317, 11.801, 23.623], [-14.315, 11.803, 21.897], [-12.87, 10.966, 21.39], [-1.924, 6.692, 17.774], [-4.324, 4.18, 17.78], [-0.959, 3.35, 17.773], [-6.728, 1.678, 17.772], [-3.353, 0.84, 17.771], [0.01, 0.004, 17.767], [-5.779, -1.669, 17.758], [-5.295, 7.509, 17.774], [-7.703, 5.004, 17.773], [-2.404, 4.738, 16.016], [-4.799, 2.233, 16.018], [-1.429, 1.398, 16.013], [-7.227, -0.266, 16.02], [-3.837, -1.113, 16.02], [-3.37, 8.07, 16.014], [-6.257, -3.632, 16.017], [-5.771, 5.557, 16.017], [-8.181, 3.057, 16.015], [-7.698, -2.221, 14.266], [-2.877, 2.791, 14.26], [-6.733, -5.565, 14.255], [-5.288, 0.282, 14.268], [-1.917, -0.55, 14.26], [-8.667, 1.116, 14.258], [-4.326, -3.06, 14.266], [-3.847, 6.126, 14.259], [-6.251, 3.618, 14.26], [-1.928, 6.678, 10.514], [-4.338, 4.174, 10.514], [-0.964, 3.339, 10.514], [-6.748, 1.67, 10.514], [-3.374, 0.835, 10.514], [0.0, 0.0, 10.514], [-5.784, -1.67, 10.514], [-5.302, 7.513, 10.514], [-7.712, 5.009, 10.514], [-2.41, 4.731, 8.757], [-4.82, 2.226, 8.757], [-1.446, 1.391, 8.757], [-7.23, -0.278, 8.757], [-3.856, -1.113, 8.757], [-3.374, 8.07, 8.757], [-6.266, -3.618, 8.757], [-5.784, 5.565, 8.757], [-8.194, 3.061, 8.757], [-7.712, -2.226, 7.0], [-2.892, 2.783, 7.0], [-6.748, -5.565, 7.0], [-5.302, 0.278, 7.0], [-1.928, -0.556, 7.0], [-8.676, 1.113, 7.0], [-4.338, -3.061, 7.0], [-3.856, 6.122, 7.0], [-6.266, 3.618, 7.0]]}, "structure_after_dft": {"cell_A": [[-2.892, 10.018, 0.0], [-7.23, -7.513, 0.0], [0.0, 0.0, 35.399]], "symbols": ["W", "N", "Si", "N", "N", "Si", "N", "W", "N", "Si", "N", "N", "Si", "N", "W", "N", "Si", "N", "N", "Si", "N", "W", "N", "Si", "N", "N", "Si", "N", "W", "N", "Si", "N", "N", "Si", "N", "W", "N", "Si", "N", "N", "Si", "N", "W", "N", "Si", "N", "N", "Si", "N", "W", "N", "Si", "N", "N", "Si", "N", "W", "N", "Si", "N", "N", "Si", "N", "W", "N", "Si", "N", "N", "Si", "N", "W", "N", "Si", "N", "N", "Si", "N", "W", "N", "Si", "N", "N", "Si", "N", "W", "N", "Si", "N", "N", "Si", "N", "Te", "Te", "Te", "Te", "Te", "Te", "Te", "Te", "Te", "V", "V", "V", "V", "V", "V", "V", "V", "V", "Te", "Te", "Te", "Te", "Te", "Te", "Te", "Te", "Te", "Te", "Te", "Te", "Te", "Te", "Te", "Te", "Te", "Te", "V", "V", "V", "V", "V", "V", "V", "V", "V", "Te", "Te", "Te", "Te", "Te", "Te", "Te", "Te", "Te"], "positions_A": [[-15.775, -2.405, 24.824], [-15.774, -0.736, 26.076], [-15.775, -0.735, 27.809], [-14.329, -1.57, 28.302], [-15.774, -0.735, 23.576], [-15.773, -0.734, 21.844], [-14.327, -1.567, 21.348], [-17.221, 0.099, 24.825], [-17.221, 1.769, 26.076], [-17.221, 1.769, 27.81], [-15.775, 0.935, 28.303], [-17.221, 1.769, 23.577], [-17.221, 1.768, 21.845], [-15.774, 0.935, 21.36], [-18.667, 2.604, 24.824], [-18.667, 4.274, 26.074], [-18.667, 4.274, 27.808], [-17.221, 3.439, 28.303], [-18.668, 4.274, 23.573], [-18.668, 4.273, 21.839], [-17.223, 3.435, 21.353], [-14.328, 0.1, 24.825], [-14.328, 1.77, 26.076], [-14.329, 1.769, 27.81], [-12.883, 0.934, 28.302], [-14.329, 1.77, 23.577], [-14.329, 1.771, 21.845], [-12.884, 0.939, 21.35], [-15.775, 2.605, 24.826], [-15.775, 4.275, 26.075], [-15.775, 4.274, 27.809], [-14.329, 3.439, 28.303], [-15.776, 4.274, 23.574], [-15.778, 4.274, 21.841], [-14.332, 3.44, 21.352], [-17.221, 5.109, 24.824], [-17.22, 6.778, 26.074], [-17.221, 6.778, 27.808], [-15.775, 5.944, 28.302], [-17.221, 6.778, 23.571], [-17.221, 6.779, 21.836], [-15.777, 5.942, 21.344], [-12.882, 2.605, 24.824], [-12.883, 4.274, 26.074], [-12.883, 4.274, 27.808], [-11.437, 3.439, 28.302], [-12.883, 4.274, 23.572], [-12.884, 4.274, 21.838], [-11.438, 3.441, 21.344], [-14.329, 5.109, 24.823], [-14.329, 6.778, 26.073], [-14.329, 6.778, 27.807], [-12.883, 5.944, 28.302], [-14.329, 6.778, 23.569], [-14.329, 6.778, 21.834], [-12.882, 5.943, 21.344], [-15.775, 7.613, 24.822], [-15.774, 9.282, 26.074], [-15.775, 9.282, 27.808], [-14.329, 8.448, 28.302], [-15.774, 9.284, 23.572], [-15.774, 9.285, 21.838], [-14.328, 8.449, 21.343], [-9.991, 2.604, 24.823], [-9.991, 4.274, 26.074], [-9.991, 4.274, 27.808], [-8.545, 3.439, 28.302], [-9.991, 4.273, 23.572], [-9.99, 4.274, 21.837], [-8.545, 3.438, 21.344], [-11.437, 5.108, 24.823], [-11.438, 6.778, 26.074], [-11.437, 6.778, 27.808], [-9.991, 5.943, 28.302], [-11.436, 6.777, 23.573], [-11.435, 6.776, 21.839], [-9.987, 5.944, 21.349], [-12.883, 7.613, 24.822], [-12.883, 9.282, 26.074], [-12.883, 9.282, 27.808], [-11.437, 8.448, 28.302], [-12.883, 9.283, 23.571], [-12.882, 9.282, 21.837], [-11.434, 8.445, 21.35], [-14.328, 10.118, 24.823], [-14.328, 11.787, 26.074], [-14.329, 11.787, 27.808], [-12.883, 10.952, 28.302], [-14.328, 11.788, 23.572], [-14.329, 11.789, 21.838], [-12.884, 10.952, 21.344], [-1.934, 6.686, 17.746], [-4.334, 4.175, 17.752], [-0.966, 3.338, 17.749], [-6.744, 1.678, 17.744], [-3.361, 0.836, 17.745], [0.002, 0.002, 17.756], [-5.784, -1.672, 17.73], [-5.297, 7.508, 17.746], [-7.713, 5.001, 17.749], [-2.409, 4.731, 15.988], [-4.809, 2.23, 15.989], [-1.43, 1.387, 15.984], [-7.239, -0.264, 15.99], [-3.838, -1.112, 15.99], [-3.372, 8.086, 15.985], [-6.271, -3.638, 15.988], [-5.785, 5.558, 15.988], [-8.205, 3.061, 15.984], [-7.709, -2.224, 14.258], [-2.886, 2.783, 14.252], [-6.746, -5.567, 14.238], [-5.299, 0.278, 14.26], [-1.925, -0.555, 14.244], [-8.676, 1.116, 14.244], [-4.338, -3.062, 14.258], [-3.855, 6.124, 14.257], [-6.265, 3.615, 14.254], [-1.928, 6.678, 10.789], [-4.338, 4.174, 10.789], [-0.964, 3.339, 10.789], [-6.748, 1.67, 10.789], [-3.374, 0.835, 10.789], [0.0, 0.0, 10.789], [-5.784, -1.67, 10.789], [-5.302, 7.513, 10.789], [-7.712, 5.009, 10.789], [-2.41, 4.731, 9.053], [-4.82, 2.226, 9.053], [-1.446, 1.391, 9.053], [-7.23, -0.278, 9.053], [-3.856, -1.113, 9.053], [-3.374, 8.07, 9.053], [-6.266, -3.618, 9.053], [-5.784, 5.565, 9.053], [-8.194, 3.061, 9.053], [-7.712, -2.226, 7.294], [-2.892, 2.783, 7.294], [-6.748, -5.565, 7.294], [-5.302, 0.278, 7.294], [-1.928, -0.556, 7.294], [-8.676, 1.113, 7.294], [-4.338, -3.061, 7.294], [-3.856, 6.122, 7.294], [-6.266, 3.618, 7.294]]}}], "run_times": ["starting structure from the learned potential PET-MAD (145 atoms): 91 s on 16 vCPUs (AMD EPYC).", "r²SCAN+rVV10 relaxation in our DFT code (145 atoms): 553 s on 60 vCPUs (AMD EPYC).", "r²SCAN+rVV10 single point in our DFT code (145 atoms): 221 s on 60 vCPUs (AMD EPYC).", "r²SCAN+rVV10 single points on the whole and its two parts in our DFT code (145 atoms): 263 s on 60 vCPUs (Intel Xeon)."]}